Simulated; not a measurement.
{"formula": "Fe3V2P6O24Te", "space_group": "P1", "property": "relaxed structure and formation energy", "method": {"name": "r²SCAN+U (U = 2.5 eV on Fe and 1 eV on V)", "program": "dft", "known_error": "On oxides and halides with a U in our tests, it missed measured formation enthalpies by 0.03 eV per atom and volumes by 1% on average. Its competing phases and elements may have used any of our builds. Put on one zero, their energies agreed within 0.13 meV per atom in nine of ten, but about one magnetic run in fifty ended in another state."}, "notes": ["The values with spin–orbit coupling rest on a further run, with no atom moved and the spins started along c. All the others leave it out.", "The hull is built from a list of measured and predicted phases of these elements, in the same method. Most of those were relaxed by a learned potential and then loosely by DFT, which in a few left the potential's cell as it was.", "The energies of the metals with a U, and of O₂, F₂ and Cl₂, each have a shift that is fitted to measured formation enthalpies.", "A label such as Fe1 counts that element's sites, in the structure's order.", "Its gap is called direct or indirect in the zone of the magnetic cell, which is twice as large as the crystal's primitive cell and folds its bands.", "In our tests on oxides, the gap in r²SCAN with a U missed measured ones by 0.5 eV on average, and was about as often too wide as too narrow.", "r²SCAN+U can choose the wrong magnetic order, or give one to a crystal that really has none.", "With a U, an order of the d orbitals can distort a crystal far more than it really does."], "caution": "Some of these results are doubtful; see the notes after them.", "structure": {"cell": {"a": 8.344, "b": 8.354, "c": 8.39, "alpha": 62.43, "beta": 62.47, "gamma": 62.59}, "sites": [["Fe", "1a", 0, 0, 0], ["Fe", "1a", 0.2081, 0.2082, 0.2054], ["Fe", "1a", 0.507, 0.5088, 0.5078], ["V", "1a", 0.3565, 0.3575, 0.3556], ["V", "1a", 0.857, 0.8583, 0.8544], ["P", "1a", 0.1086, 0.8036, 0.3995], ["P", "1a", 0.3005, 0.6074, 0.9238], ["P", "1a", 0.3994, 0.1102, 0.8009], ["P", "1a", 0.6066, 0.9247, 0.2982], ["P", "1a", 0.802, 0.4001, 0.1076], ["P", "1a", 0.9243, 0.3019, 0.6054], ["O", "1a", 0.0475, 0.8367, 0.2403], ["O", "1a", 0.1059, 0.7604, 0.917], ["O", "1a", 0.1208, 0.2773, 0.4489], ["O", "1a", 0.1682, 0.9646, 0.3663], ["O", "1a", 0.241, 0.0476, 0.8321], ["O", "1a", 0.2638, 0.6071, 0.4276], ["O", "1a", 0.2743, 0.4491, 0.1172], ["O", "1a", 0.364, 0.1695, 0.9619], ["O", "1a", 0.3824, 0.5359, 0.7568], ["O", "1a", 0.427, 0.2669, 0.6057], ["O", "1a", 0.435, 0.6833, 0.9253], ["O", "1a", 0.45, 0.1198, 0.2717], ["O", "1a", 0.5336, 0.7587, 0.375], ["O", "1a", 0.6005, 0.9448, 0.7879], ["O", "1a", 0.6045, 0.4263, 0.2631], ["O", "1a", 0.6814, 0.9228, 0.4347], ["O", "1a", 0.7597, 0.3812, 0.5305], ["O", "1a", 0.7614, 0.9183, 0.1047], ["O", "1a", 0.7897, 0.6016, 0.9427], ["O", "1a", 0.8351, 0.242, 0.0446], ["O", "1a", 0.9179, 0.1064, 0.7575], ["O", "1a", 0.922, 0.4368, 0.6823], ["O", "1a", 0.9419, 0.7911, 0.5993], ["O", "1a", 0.9619, 0.3647, 0.1694], ["Te", "1a", 0.7017, 0.7045, 0.7027]], "relaxed_in": "r²SCAN+U (U = 2.5 eV on Fe and 1 eV on V)", "before_relaxation": {"source": "a calculated one from the Materials Project", "space_group": "R3", "cell": {"a": 8.744, "c": 20.91}, "sites": [["Fe", "3a", 0, 0, 0], ["Fe", "3a", 0, 0, 0.2064], ["Fe", "3a", 0, 0, 0.4984], ["V", "3a", 0, 0, 0.352], ["V", "3a", 0, 0, 0.8555], ["P", "9b", 0.0072, 0.7106, 0.1039], ["P", "9b", 0.0285, 0.3617, 0.2676], ["O", "9b", 0.0062, 0.1744, 0.276], ["O", "9b", 0.0083, 0.2208, 0.6652], ["O", "9b", 0.0141, 0.8272, 0.7825], ["O", "9b", 0.0217, 0.8159, 0.1635], ["O", "9b", 0.1409, 0.6774, 0.7097], ["O", "9b", 0.1417, 0.4679, 0.2112], ["O", "9b", 0.1661, 0.4916, 0.5937], ["O", "9b", 0.168, 0.6805, 0.0941], ["Te", "3a", 0, 0, 0.7055]]}}, "values": {"formation_energy_eV_per_atom": -2.192, "energy_above_hull_meV_per_atom": 77, "band_gap_eV": 0.06, "gap_is_direct": true, "least_direct_gap_eV": 0.06, "density_g_per_cm3": 3.68, "volume_Å3_per_atom": 12.13, "magnetic_order": "antiferromagnetic", "kind_of_order_is_decided_in_this_method": false, "net_moment_μB_per_formula_unit": 0.0, "formation_energy_with_spin_orbit_eV_per_atom": -2.19, "band_gap_with_spin_orbit_eV": 0.06, "dimensions_of_bonding": 3, "is_polar": true, "nearest_neighbours_Å": {"P–O": 1.51, "Fe–O": 1.92, "V–O": 2.06, "O–Te": 2.11}, "neighbours": {"Fe1, Fe2 and Fe3": "6 O at 1.92 to 2.14 Å [FeO₆ octahedron, uneven bonds, angles 74 to 104°]", "V1 and V2": "6 O at 2.06 to 2.18 Å", "P1, P2, P3, P4, P5 and P6": "4 O at 1.51 to 1.60 Å", "O1, O4, O5, O8, O9, O13, O17, O20 and O24": "1 P at 1.51 to 1.52 Å and 1 Fe at 1.92 to 1.95 Å (P–O–Fe 147 to 164°)", "O2, O3, O6, O7, O10, O12, O15, O18 and O21": "1 P at 1.54 to 1.55 Å, 1 V at 2.06 to 2.14 Å and 1 Fe at 2.04 to 2.14 Å", "O11, O16 and O22": "1 P at 1.53 Å and 1 Te at 2.16 to 2.17 Å (P–O–Te 123 to 126°)", "O14, O19 and O23": "1 P at 1.60 Å, 1 Te at 2.11 to 2.12 Å and 1 V at 2.17 to 2.18 Å", "Te": "6 O at 2.11 to 2.17 Å"}, "shortest_distances_of_other_pairs_Å": {"Fe–V": 2.88}, "lowest_mixture_of_other_formulas": [{"formula": "VPO4", "space_group": "Cmcm", "share_of_atoms": 0.333, "formation_energy_eV_per_atom": -2.574, "structure_is_from": "the Materials Project"}, {"formula": "Fe7(PO4)6", "space_group": "P-1", "share_of_atoms": 0.257, "formation_energy_eV_per_atom": -2.199, "structure_is_from": "the Materials Project"}, {"formula": "P2Te2O9", "space_group": "Cc", "share_of_atoms": 0.181, "formation_energy_eV_per_atom": -1.856, "structure_is_from": "the Materials Project"}, {"formula": "Fe3(P2O7)2", "space_group": "Pnma", "share_of_atoms": 0.146, "formation_energy_eV_per_atom": -2.247, "structure_is_from": "the Materials Project"}, {"formula": "FePO4", "space_group": "P-1", "share_of_atoms": 0.083, "formation_energy_eV_per_atom": -2.197, "structure_is_from": "the Materials Project"}], "energy_above_that_mixture_meV_per_atom": 77}, "notes_on_the_results": {"notes": ["DFT reaches this structure both by itself and after a learned potential has taken the relaxation's first steps. No distortion of lower symmetry was looked for, except any that an order of spins or orbitals brings, so the crystal may be unstable against one.", "The crystal's structure is within 0.1 Å of space group R3.", "The crystal's relaxation began in space group R3 with 36 atoms in the primitive cell, and didn't keep that symmetry.", "Through its 6 O, each Fe shares a face with 1 V, and corners with 6 P. Through its 6 O, V1 shares faces with 2 Fe, and corners with 6 P. Through its 6 O, V2 shares faces with 1 Fe and 1 Te, and corners with 6 P. Through its 4 O, each P shares corners with 3 Fe, 2 V and 1 Te. Through its 6 O, Te shares a face with 1 V, and corners with 6 P.", "The formation energy is relative to Fe's fitted energy, V's fitted energy, black P (measured enthalpies usually start from red P or else from white P, which lies higher), O₂'s fitted energy and trigonal Te.", "The FePO₄ in the mixture lies 17 meV per atom below a measured form, which is in space group P3_121 (COD 1518115).", "No other structure of this formula was found to lie lower.", "The magnetic order is undecided, since the lowest states are too close to rank with confidence.", "Occupations of the d shells' natural orbitals, out of 1 for each spin, with U = 2.5 eV on Fe and 1 eV on V: Fe1, majority 1.00, 0.99 × 4 and minority 0.22 × 2, 0.10 × 2, 0.08; Fe2, majority 1.00, 0.99 × 4 and minority 0.22, 0.21, 0.10 × 2, 0.07; Fe3, majority 1.00, 0.99 × 4 and minority 0.20 × 2, 0.11 × 2, 0.09; V1, majority 0.99, 0.98, 0.37, 0.20, 0.18 and minority 0.16, 0.15, 0.05, 0.04 × 2. Other sites are left out.", "The electrons with a U may settle in several states, and this is the lowest that a search found in this cell. The orbitals with a U have less symmetry than the starting structure, and the atoms were free to follow.", "Spin–orbit coupling changes the gap by at most a third, and on average narrows the direct gaps by under a third of the least one, so the bands are taken not to be inverted by it. Its band edges weren't searched for again with spin–orbit coupling, so its gap with that may be too wide."]}, "run_times": {"relaxation_and_ground_state": ["The learned potential PET-OMat, first guess at the structure, which DFT may not use (36 atoms): 25 s on 4 vCPUs (AMD EPYC).", "r²SCAN+U single point, 4 runs (36 atoms, 3×3×3 k-mesh, spin-polarised): 28 s to 2.0 min each on 16 vCPUs (AMD EPYC), summing to 4.8 min.", "r²SCAN+U search for the lowest filling of the orbitals, 4 runs (36 atoms, spin-polarised, light settings): from 17 min (8 k-points) to 28 min (9 k-points) on 4 vCPUs (AMD EPYC), summing to 86 min.", "r²SCAN+U search for the lowest filling of the orbitals (72 atoms, 4 k-points, spin-polarised, light settings): 6.8 min on 16 vCPUs (AMD EPYC).", "r²SCAN+U single point, 57 runs: from 39 s (72 atoms, 12 k-points, spin-polarised, light settings) to 12 min (72 atoms, 108 k-points, spin-polarised) on 16 vCPUs (AMD EPYC), summing to 91 min.", "r²SCAN+U relaxation, 12 runs: from 42 s (36 atoms, 36 k-points, spin-polarised, 2 steps) to 21 min (36 atoms, 108 k-points, spin-polarised, 17 steps) on 16 vCPUs, summing to 1.9 h.", "r²SCAN+U single point with band energies, 3 runs (72 atoms, spin-polarised): from 1.9 min (32 k-points, bands at 12 k-points) to 8.2 min (108 k-points, bands at 133 k-points) on 16 vCPUs (AMD EPYC), summing to 14 min.", "r²SCAN+U+SOC single point with band energies (72 atoms, 32 k-points, bands at 12 k-points): 6.9 min on 16 vCPUs (AMD EPYC).", "Together these used 69 vCPU-hours."]}}